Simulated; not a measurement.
{"formula": "K2ReH9", "space_group": "P-62m", "property": "Bader charges", "method": {"name": "r²SCAN, with Bader's analysis of the density", "program": "our DFT code", "known_error": "In our tests on over 100 crystals, our DFT code's and VASP's mean charges of an element differed by 0.01 e in the median, and by about 0.3 e at most, in perchlorates, where our DFT code's match a calculation with all the electrons."}, "notes": ["Sites are numbered by element in the order of the structure's list, and are given only where an element's atoms differ by 0.05 e or more.", "A Bader charge is not an oxidation state: in a salt it's usually smaller, and in an alloy it also counts how the atoms share the space.", "Our own script averages the atoms' charges, and gives any maximum of the density on a bond between two like atoms of a non-metal or metalloid to those atoms.", "The values leave out spin–orbit coupling.", "The remaining notes are on the crystal's structure and ground state.", "The gap in r²SCAN is typically 20 to 30% too narrow, by our tests.", "With spin–orbit coupling a gap in r²SCAN is usually too narrow, so it needn't be nearer the real one than the gap without."], "structure": {"cell": {"a": 9.508, "c": 5.516}, "sites": [["K", "3f", 0.408, 0, 0], ["K", "3g", 0.7372, 0, 0.5], ["Re", "1a", 0, 0, 0], ["Re", "2d", "1/3", "2/3", 0.5], ["H", "3f", 0.8241, 0, 0], ["H", "6i", 0.1271, 0, 0.2155], ["H", "6k", 0.1435, 0.51, 0.5], ["H", "12l", 0.2228, 0.6909, 0.2786]], "relaxed_in": "r²SCAN", "starting_structure": "a measured one from the Crystallography Open Database"}, "values": {"mean_charges_e": {"K": 0.85, "Re": 1.23, "H": -0.33}, "charges_of_unlike_sites_e": {"H1": -0.28, "H2": -0.35, "H3": -0.28, "H4": -0.35}, "mean_basin_volumes_Å3": {"K": 21.8, "Re": 13.4, "H": 9.6}}, "ground_state": {"method": "r²SCAN", "program": "our DFT code", "energy_above_hull_meV_per_atom": 0, "magnetic_order": "none"}, "run_times": {"this_property": ["Our DFT code, r²SCAN single point with Bader charges (36 atoms, 112 k-points): 13 s on 16 vCPUs (AMD EPYC)."]}}